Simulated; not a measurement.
{"material": "CoAl(110) on LiCl(001) (rock salt structure)", "family": "metal films on oxides and halides", "design": {"metal": "CoAl(110)", "substrate": "LiCl(001)"}, "interface": "CoAl(110) on LiCl(001) (rock salt structure)", "metal_structure": "caesium chloride", "model": "A clean film on a clean face, at 0 K. It is strained to a common cell with at least six of its atoms to a layer, and never to a smaller one or a multiple of that, even where the two lattices match, so it usually meets the face at many different sites. The work of adhesion is the work to part them, or twice the metal's surface energy if that is less. The contact angle follows from it by the Young–Dupré equation.", "method": "r²SCAN+rVV10 with PAW at 450 eV, in the DFT code. The learned potential PET-MAD searched for the face's reconstruction and the film's placing, and DFT relaxed the lowest that it found, with the ceramic's lower half held and the film's outer layers rigid. There is no dipole correction. Each material's crystal and surface energy, and an insulator's band edges, were calculated once beforehand, and aren't among this design's timed runs.", "check_against_measurements": {"summary": "The work of adhesion was compared with published wetting, mostly read at second hand (Harding 1970, Ogino 1973, Li 1992, Gladkikh 2015, and others). Nearly all is of liquid drops, whose works were divided by 0.78, the median ratio of the liquids' measured tensions to the calculated surface energies. On 46 pairs, changes were 0.73 J/m² off, against 0.84 for predicting none, but changes of substrate alone were no better than predicting none, and Fe, Co and Ni on silica came out about 1 J/m² too low. So the least change is supported only for a change of metal. A single contact angle, fitted to all pairs, does better, at 0.60. Pairs that reacted in the laboratory were left out, though some are allowed here, such as Ti on MgO. The angle was not scored, and the height and the barrier are unchecked. Three pairs that were found later, on Y₂O₃ and BaTiO₃, were missed by 0.4 to 0.6 J/m², and leave those figures nearly as they are. Only 16 of the listed crystals were compared, so the rest are unchecked, as are films of Sb, Bi and compounds.", "properties": {"work of adhesion": {"bar": "missed, with an error in a change of 0.73 J/m² where at most 0.45 was allowed, and 73% of signs right where 80% were needed", "least_change_taken_as_resolved": "0.8 J/m²"}}, "failed": {"a work of adhesion's change between two substrates": "an error in a change of 0.68 J/m², against a bar of 0.45 and 0.60 for predicting no change"}}, "warnings": ["The film is perfectly ordered, and none of its elements is let gather at a face. Its contact angle is only formal."], "work_of_adhesion_J_per_m2": 0.26, "work_to_part_J_per_m2": 0.26, "work_to_part_before_sides_relax_J_per_m2": 0.4, "work_to_part_by_PET_MAD_J_per_m2": -0.0, "given_back_as_sides_relax_J_per_m2": {"film": 0.05, "ceramic": 0.09}, "contact_angle_degrees": 155, "metal_surface_energy_J_per_m2": 2.67, "ceramic_surface_energy_mean_of_both_faces_J_per_m2": 0.29, "first_layer_above_highest_ceramic_atom_angstrom": 2.65, "first_layer_to_nearest_ceramic_atom": {"Al–Cl": {"least_angstrom": 3.31, "mean_angstrom": 3.49, "film_atoms": 6, "film_atoms_near_the_least": 5, "near_means_within_angstrom": 0.35}, "Al–Li": {"least_angstrom": 3.43, "mean_angstrom": 3.61, "film_atoms": 6, "film_atoms_near_the_least": 4, "near_means_within_angstrom": 0.35}, "Co–Cl": {"least_angstrom": 2.6, "mean_angstrom": 3.56, "film_atoms": 6, "film_atoms_near_the_least": 1, "near_means_within_angstrom": 0.35}, "Co–Li": {"least_angstrom": 3.38, "mean_angstrom": 3.69, "film_atoms": 6, "film_atoms_near_the_least": 3, "near_means_within_angstrom": 0.35}}, "in_the_top_angstrom_of_a_cell_of_the_bare_face": "1 Cl and 1 Li", "area_angstrom2": 64.5, "film_principal_strains": [0.0078, -0.0498], "angle_as_laid_between_film_shortest_in_plane_bond_and_face_shortest_repeat_degrees": 7.1, "k_mesh": [3, 3, 1], "electron_barrier_with_HSE06_edges_eV": 4.18, "ceramic_HSE06_gap_on_its_mesh_eV": 7.91, "barrier_range_over_the_middle_atoms_eV": 0.21, "barrier_definition": "The bulk's HSE06 conduction edge, lined up on the electrostatic potential at the slab's middle atoms, less the slab's r²SCAN+rVV10 Fermi level. The range is the span of those atoms' line-ups. That span is between single sites of a thin, relaxed slab, and isn't the mean's error. In 173 test designs the innermost atoms alone moved the mean by at most about 0.25 eV.", "bulk_HSE06_and_r2SCAN_edges_seconds_on_16_CPUs": 10, "crystals": ["LiCl is indexed in Fm-3m, with a = 5.080 Å, as DFT relaxed it. It started from the Crystallography Open Database's entry 1010326, which PET-MAD relaxed first.", "CoAl is indexed in Pm-3m, with a = 2.818 Å, as DFT relaxed it. It started from the Materials Project's entry mp-284, which PET-MAD relaxed first."], "structure_relaxed_by_PET_MAD": {"cell_angstrom": [[3.592, 7.184, 0.0], [-7.184, 3.592, 0.0], [0.0, 0.0, 28.128]], "elements": ["Cl", "Cl", "Cl", "Cl", "Cl", "Li", "Li", "Li", "Li", "Li", "Cl", "Cl", "Cl", "Cl", "Cl", "Li", "Li", "Li", "Li", "Li", "Cl", "Cl", "Cl", "Cl", "Cl", "Li", "Li", "Li", "Li", "Li", "Cl", "Cl", "Cl", "Cl", "Cl", "Li", "Li", "Li", "Li", "Li", "Al", "Al", "Al", "Al", "Al", "Al", "Co", "Co", "Co", "Co", "Co", "Co", "Al", "Al", "Al", "Al", "Al", "Al", "Co", "Co", "Co", "Co", "Co", "Co", "Al", "Al", "Al", "Al", "Al", "Al", "Co", "Co", "Co", "Co", "Co", "Co", "Al", "Al", "Al", "Al", "Al", "Al", "Co", "Co", "Co", "Co", "Co", "Co"], "positions_angstrom": [[-1.797, 5.385, 5.5], [-1.797, 8.977, 5.5], [-5.389, 5.385, 5.5], [1.795, 5.385, 5.5], [-1.797, 1.793, 5.5], [-3.594, 3.589, 5.667], [-3.594, 7.181, 5.667], [3.59, 7.181, 5.667], [-0.002, 3.589, 5.667], [-0.002, 7.181, 5.667], [-3.592, 3.592, 8.105], [-3.592, 7.184, 8.105], [0.0, 0.0, 8.105], [-0.0, 3.592, 8.105], [-0.0, 7.184, 8.105], [-1.796, 5.388, 8.105], [-1.796, 8.98, 8.105], [-5.388, 5.388, 8.105], [1.796, 5.388, 8.105], [-1.796, 1.796, 8.105], [-1.807, 5.433, 10.728], [-1.819, 8.954, 10.721], [-5.347, 5.419, 10.724], [1.832, 5.352, 10.739], [-1.784, 1.806, 10.683], [-3.582, 3.604, 10.702], [-3.584, 7.195, 10.459], [-0.007, -0.004, 10.676], [0.012, 3.604, 10.687], [0.021, 7.189, 10.687], [-3.576, 3.647, 13.228], [-3.406, 7.245, 14.085], [3.583, 7.151, 13.217], [0.06, 3.586, 13.228], [0.012, 7.207, 13.234], [-1.73, 5.391, 13.23], [-1.731, 9.028, 13.205], [-5.481, 5.261, 13.214], [1.746, 5.445, 13.306], [-1.784, 1.824, 13.193], [1.35, 7.432, 16.521], [3.14, 11.019, 16.486], [-1.035, 8.634, 16.561], [0.758, 12.198, 16.56], [-3.454, 9.84, 16.524], [-1.672, 13.412, 16.568], [1.058, 9.817, 16.695], [-0.738, 6.218, 16.676], [-1.35, 11.026, 16.697], [-3.149, 7.442, 16.506], [-3.749, 12.222, 16.685], [-5.553, 8.641, 16.704], [2.24, 9.213, 18.626], [0.44, 5.625, 18.63], [-0.154, 10.41, 18.627], [-1.958, 6.822, 18.587], [-2.554, 11.608, 18.624], [-4.34, 8.012, 18.596], [0.144, 8.014, 18.654], [1.945, 11.608, 18.654], [-2.261, 9.2, 18.634], [-0.449, 12.815, 18.64], [-4.644, 10.411, 18.655], [-2.852, 14.01, 18.654], [1.341, 7.416, 20.636], [3.137, 11.008, 20.636], [-1.053, 8.614, 20.636], [0.743, 12.206, 20.636], [-3.448, 9.811, 20.636], [-1.652, 13.403, 20.636], [1.042, 9.811, 20.636], [-0.754, 6.219, 20.636], [-1.353, 11.008, 20.636], [-3.149, 7.416, 20.636], [-3.747, 12.206, 20.636], [-5.543, 8.614, 20.636], [2.239, 9.212, 22.628], [0.443, 5.62, 22.628], [-0.155, 10.41, 22.628], [-1.951, 6.818, 22.628], [-2.55, 11.607, 22.628], [-4.346, 8.015, 22.628], [0.144, 8.015, 22.628], [1.94, 11.607, 22.628], [-2.251, 9.212, 22.628], [-0.455, 12.804, 22.628], [-4.645, 10.41, 22.628], [-2.849, 14.002, 22.628]]}, "structure_relaxed_by_DFT": {"cell_angstrom": [[3.592, 7.184, 0.0], [-7.184, 3.592, 0.0], [0.0, 0.0, 28.128]], "elements": ["Cl", "Cl", "Cl", "Cl", "Cl", "Li", "Li", "Li", "Li", "Li", "Cl", "Cl", "Cl", "Cl", "Cl", "Li", "Li", "Li", "Li", "Li", "Cl", "Cl", "Cl", "Cl", "Cl", "Li", "Li", "Li", "Li", "Li", "Cl", "Cl", "Cl", "Cl", "Cl", "Li", "Li", "Li", "Li", "Li", "Al", "Al", "Al", "Al", "Al", "Al", "Co", "Co", "Co", "Co", "Co", "Co", "Al", "Al", "Al", "Al", "Al", "Al", "Co", "Co", "Co", "Co", "Co", "Co", "Al", "Al", "Al", "Al", "Al", "Al", "Co", "Co", "Co", "Co", "Co", "Co", "Al", "Al", "Al", "Al", "Al", "Al", "Co", "Co", "Co", "Co", "Co", "Co"], "positions_angstrom": [[-1.797, 5.385, 5.5], [-1.797, 8.977, 5.5], [-5.389, 5.385, 5.5], [1.795, 5.385, 5.5], [-1.797, 1.793, 5.5], [-3.594, 3.589, 5.667], [-3.594, 7.181, 5.667], [3.59, 7.181, 5.667], [-0.002, 3.589, 5.667], [-0.002, 7.181, 5.667], [-3.592, 3.592, 8.105], [-3.592, 7.184, 8.105], [0.0, 0.0, 8.105], [0.0, 3.592, 8.105], [0.0, 7.184, 8.105], [-1.796, 5.388, 8.105], [-1.796, 8.98, 8.105], [-5.388, 5.388, 8.105], [1.796, 5.388, 8.105], [-1.796, 1.796, 8.105], [-1.801, 5.443, 10.687], [-1.812, 8.966, 10.673], [-5.341, 5.418, 10.69], [1.837, 5.359, 10.687], [-1.778, 1.812, 10.649], [-3.561, 3.608, 10.702], [-3.585, 7.194, 10.507], [-0.008, 0.005, 10.688], [0.019, 3.599, 10.691], [0.039, 7.197, 10.695], [-3.556, 3.65, 13.181], [-3.45, 7.251, 13.924], [3.597, 7.16, 13.178], [0.06, 3.599, 13.18], [0.026, 7.225, 13.183], [-1.718, 5.436, 13.219], [-1.74, 9.033, 13.154], [-5.434, 5.286, 13.239], [1.782, 5.418, 13.334], [-1.767, 1.845, 13.256], [1.339, 7.42, 16.48], [3.124, 10.992, 16.441], [-1.049, 8.612, 16.523], [0.741, 12.181, 16.524], [-3.469, 9.827, 16.493], [-1.685, 13.396, 16.543], [1.038, 9.8, 16.674], [-0.739, 6.189, 16.657], [-1.365, 11.007, 16.681], [-3.168, 7.422, 16.498], [-3.759, 12.206, 16.664], [-5.584, 8.63, 16.684], [2.231, 9.207, 18.604], [0.432, 5.619, 18.615], [-0.163, 10.403, 18.608], [-1.966, 6.815, 18.56], [-2.563, 11.605, 18.606], [-4.352, 8.008, 18.57], [0.134, 8.007, 18.624], [1.936, 11.603, 18.626], [-2.269, 9.197, 18.608], [-0.458, 12.809, 18.613], [-4.654, 10.406, 18.628], [-2.863, 14.002, 18.63], [1.333, 7.414, 20.627], [3.129, 11.006, 20.627], [-1.062, 8.611, 20.627], [0.734, 12.203, 20.627], [-3.457, 9.808, 20.627], [-1.661, 13.4, 20.627], [1.033, 9.808, 20.627], [-0.763, 6.216, 20.627], [-1.361, 11.006, 20.627], [-3.157, 7.414, 20.627], [-3.756, 12.203, 20.627], [-5.552, 8.611, 20.627], [2.231, 9.21, 22.619], [0.435, 5.618, 22.619], [-0.164, 10.407, 22.619], [-1.96, 6.815, 22.619], [-2.558, 11.604, 22.619], [-4.354, 8.012, 22.619], [0.135, 8.012, 22.619], [1.931, 11.604, 22.619], [-2.259, 9.21, 22.619], [-0.463, 12.802, 22.619], [-4.654, 10.407, 22.619], [-2.858, 13.999, 22.619]]}, "notes_on_the_results": {"warnings": ["The ceramic's top, from which the height is taken, is at its highest Cl, and 0.68 Å above the bare face's. Of the atoms in its outer 1 Å, 1 of 5 Cl has risen by 0.68 Å and 4 of 5 Li have risen by 0.15 to 0.26 Å. The rest have kept their heights within 0.1 Å."]}, "run_times": ["search of a film's placings with PET-MAD (88 atoms): 81 s on 16 vCPUs (AMD EPYC).", "r²SCAN+rVV10 relaxation of a slab, 5 runs (40 to 88 atoms): 43 to 118 s each on 16 vCPUs (AMD EPYC, Intel Xeon).", "r²SCAN+rVV10 levels of a slab (88 atoms): 35 s on 16 vCPUs (AMD EPYC)."]}